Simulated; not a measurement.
{"material": "amorphous Ta₄₄Si₃₁Hf₂₅ oxide", "nominal_atomic_percent": {"Hf": 7.76, "O": 68.94, "Si": 9.63, "Ta": 13.66}, "how_its_cells_were_made": "The learned potential PET-MAD-S 1.6 cooled 6 melts of about 102 atoms (starting temperature 4200 to 4500 K) at 92 to 99 K/ps, with its pressure corrected to DFT's, to 45% of their starting temperature, and then to 300 K in a few ps. VASP, in r²SCAN+rVV10 without spin, then relaxed each glass's atoms and volume at 0 K. Springs kept the hot anions from pairing. So fast a quench leaves more disorder than a real glass has, and the composition may really crystallise or unmix.", "cell": "Number 4 of 6. One cell's values scatter about the glass's.", "atoms_in_the_cell": {"Hf": 8, "O": 69, "Si": 9, "Ta": 14}, "structure": {"method": "A learned potential's quench, last relaxed in r²SCAN+rVV10 by our DFT code.", "cubic_cell_side_angstrom": 11.097, "positions_angstrom": {"Hf": [[5.96, 5.71, 1.9], [3.76, 9.36, 4.77], [9.7, 2.79, 6.0], [4.67, 1.11, 9.81], [7.33, 10.91, 3.75], [1.61, 3.92, 5.92], [3.95, 4.21, 8.55], [9.1, 7.81, 8.58]], "O": [[10.4, 5.29, 1.98], [5.13, 1.12, 6.0], [9.52, 5.69, 8.8], [7.69, 6.56, 7.31], [9.59, 1.13, 7.09], [3.82, 4.83, 6.54], [8.13, 3.65, 7.09], [8.92, 3.5, 4.24], [2.46, 10.94, 5.28], [4.96, 7.13, 7.72], [5.26, 4.08, 4.1], [6.53, 8.76, 6.62], [10.08, 7.32, 3.52], [9.28, 0.67, 3.45], [8.53, 9.69, 8.03], [7.98, 3.89, 10.06], [2.54, 8.27, 7.56], [3.54, 3.09, 10.35], [2.46, 4.53, 1.42], [2.98, 0.16, 8.83], [5.87, 4.4, 0.52], [7.45, 9.44, 10.95], [6.05, 6.37, 5.39], [1.47, 6.55, 2.83], [8.77, 9.4, 4.83], [5.89, 0.04, 8.57], [10.39, 2.53, 1.89], [1.46, 8.8, 4.98], [0.1, 7.86, 1.16], [7.63, 0.18, 5.9], [6.21, 2.0, 10.6], [1.09, 5.97, 5.87], [4.18, 2.22, 8.09], [0.53, 10.47, 9.35], [0.32, 2.83, 5.01], [0.57, 4.45, 10.48], [7.73, 5.35, 2.57], [10.79, 4.01, 7.15], [4.17, 10.13, 6.75], [7.02, 0.01, 1.8], [3.91, 1.46, 3.01], [10.19, 8.43, 10.01], [7.44, 7.23, 9.69], [7.88, 2.96, 1.39], [3.84, 0.27, 0.38], [3.21, 9.82, 2.9], [1.16, 0.53, 3.39], [5.64, 10.0, 4.49], [5.08, 8.54, 10.0], [1.09, 10.58, 1.02], [9.58, 10.86, 0.83], [11.04, 10.72, 5.71], [10.92, 9.75, 3.31], [10.4, 8.34, 6.9], [1.78, 1.93, 1.44], [8.44, 9.14, 2.39], [2.61, 4.65, 4.18], [6.53, 1.64, 3.91], [6.18, 7.36, 0.95], [3.64, 7.39, 5.07], [3.12, 2.44, 5.63], [1.39, 1.27, 7.41], [1.14, 1.87, 9.97], [0.78, 6.73, 8.41], [2.23, 8.43, 10.31], [4.13, 6.05, 2.83], [3.45, 5.95, 9.59], [5.88, 4.7, 8.47], [1.95, 4.16, 8.04]], "Si": [[6.98, 3.27, 0.09], [0.96, 10.38, 4.52], [6.28, 7.19, 6.79], [8.12, 10.17, 1.1], [2.59, 5.42, 2.73], [11.05, 6.75, 2.31], [9.59, 8.85, 3.54], [6.53, 8.12, 10.66], [1.39, 0.66, 8.95]], "Ta": [[3.63, 7.69, 9.06], [6.07, 10.59, 6.82], [4.35, 5.65, 4.98], [9.08, 3.97, 2.49], [1.06, 7.67, 6.54], [3.21, 0.87, 6.83], [10.64, 0.72, 2.21], [4.87, 2.24, 4.38], [2.79, 0.27, 1.9], [0.62, 9.16, 10.86], [7.73, 4.81, 8.4], [0.27, 5.01, 8.71], [9.35, 10.46, 6.53], [1.88, 3.2, 0.11]]}}, "density": {"method": "The volume that VASP's r²SCAN+rVV10 gave after the learned potential's quench.", "known_error": "It was 4% from the measured density (root mean square) in 45 oxide glasses and dense films.", "g_per_cm3": 6.46}, "thermal_conductivity": {"method": "Calculated by the harmonic theory of Allen and Feldman, in r²SCAN+rVV10 without spin, by our plane-wave PAW DFT code. That relaxed the cell's atoms again at its volume, to 0.003 eV/Å, and found its force constants by perturbation theory, at 500 eV and Γ. They were interpolated to 4×4×4 wavevectors, with the long-ranged forces of the Born charges. A mode's diffusivity sums its couplings to the others by the heat flux, and we gave that sum's delta function a Gaussian's standard deviation of 1.2 meV, which is four spacings of the lower half of the modes. The modes have Bose–Einstein statistics, and the structure is frozen at every temperature. Anharmonicity, the long free paths of sound waves, any electrons' heat and a film's interfaces are left out.", "known_error": "It usually reads low, and it failed its check on films. For about 55 bulk oxide glasses at room temperature, it gave a median 0.8 of the measured value, and 0.65 to 1.1 for eight in ten. About a quarter of those were measured as diffusivities, which we multiplied by our own heat capacities. For 19 oxide and nitride films the median was 0.8 too, but that range was 0.5 to 1.6, and it predicted the changes between one laboratory's films no better than assuming none. In–Zn and In–Ga–Zn oxides read 0.45 to 0.75, and no oxide of Hf or Zr could be checked. Other temperatures are nearly unchecked, and the cold values can be much lower still, as Si₃N₄'s was at 100 K.", "cautions": ["Some of these results are doubtful; see the notes after them."], "at_300_k_w_per_m_k": 0.632, "along_x_y_and_z_at_300_k_w_per_m_k": [0.671, 0.609, 0.617], "by_temperature_w_per_m_k": {"100 K": 0.341, "150 K": 0.448, "200 K": 0.527, "250 K": 0.586, "300 K": 0.632, "400 K": 0.696, "500 K": 0.735, "600 K": 0.76}, "notes_on_the_results": {"cautions": ["In this cell, some interpolated modes away from Γ are imaginary, and are left out."]}}, "dielectric_response": {"method": "Perturbation theory in r²SCAN+rVV10 by our DFT code, on a shifted 2×2×2 mesh, with the ions' part from the harmonic modes at Γ. One soft mode can dominate that part in a cell.", "known_error": "These weren't themselves checked against measurements. In 356 oxide cells both constants were a median 2% above those of a method in VASP, whose static constant erred by about 25% against measured oxides. That one was 1.6 to 1.8 times too high for five of nine films with much La or Zr, and only 0.4 to 0.6 of the four highest measured constants, those of Nb₂O₅, SrTa₂O₆, LaLuO₃ and a bismuth borate.", "electronic_dielectric_constant": 3.61, "static_dielectric_constant": 19.8, "mean_born_charges_e": {"Hf": 5.09, "O": -2.22, "Si": 3.73, "Ta": 5.66}}, "run_times": ["r²SCAN+rVV10 relaxation, perturbation theory with a field and Allen–Feldman sums in our DFT code (100 atoms): 837 s on 16 vCPUs (AMD EPYC)."]}